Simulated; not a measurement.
{"formula": "Fe3Rh4Ge", "space_group": "P4/mmm", "property": "magnetic ground state among collinear orders", "method": {"name": "r²SCAN", "program": "dft", "known_error": "On metals of V to Ni other than oxides and halides in our tests, it told rightly whether a magnet has a net moment or is an antiferromagnet in 82 of 96, made strong magnets' net moments 14% too large on average, and gave moments to 13 of 22 that have no magnetic order. Its competing phases and elements may have used any of our builds. Put on one zero, their energies agreed within 0.13 meV per atom in nine of ten, but about one magnetic run in fifty ended in another state."}, "notes": ["The moments are spins alone, and a site's is that within a sphere whose radius is about 0.4 of its atom's shortest bond.", "A label such as Fe1 counts that element's sites, in the structure's order.", "Moments that are too large can reverse the polarisation's sign, as they do in iron.", "r²SCAN puts the magnetic metals Cr, Fe and Co too low in energy beside many of their compounds, so one that has been made can seem unstable, most of all where that element is among its competing phases.", "In our tests r²SCAN made most magnetic metals' net moments too large, a few by over half. A weak moment can be several times too large, and even a large one may not be real."], "caution": "Some of these results are doubtful; see the notes after them.", "values": {"magnetic_order": "ferrimagnetic", "kind_of_order_is_decided_in_this_method": false, "net_moment_μB_per_formula_unit": 3.89, "magnetisation_T": 0.43, "site_moments_μB": {"Fe1": -3.47, "Fe2": 3.33, "Fe3": 3.32, "Rh": 0.21}, "spin_polarisation_at_fermi_level_percent": -37, "list_of_orders": [{"order": "parallel spins", "energy_meV_per_magnetic_atom": 0}, {"order": "the ground state's order (spins opposed in all of the Fe1–Fe3 pairs at 2.90 Å, all of the Fe1–Fe2 pairs at 3.20 Å and none of the Fe1–Fe1 pairs at 4.10 Å)", "energy_meV_per_magnetic_atom": 7.1}, {"order": "spins opposed in none of the Fe1–Fe3 pairs at 2.90 Å, half of the Fe1–Fe2 pairs at 3.20 Å and none of the Fe1–Fe1 pairs at 4.10 Å", "energy_meV_per_magnetic_atom": 42}]}, "structure": {"cell": {"a": 4.051, "c": 6.499}, "sites": [["Fe", "1a", 0, 0, 0], ["Fe", "1b", 0, 0, 0.5], ["Fe", "1c", 0.5, 0.5, 0], ["Rh", "4i", 0, 0.5, 0.2545], ["Ge", "1d", 0.5, 0.5, 0.5]], "relaxed_in": "r²SCAN", "starting_structure": "a calculated one from the Alexandria database"}, "ground_state": {"method": "r²SCAN", "program": "dft", "energy_above_hull_meV_per_atom": 20}, "notes_on_the_results": {"notes": ["By their coarse meshes of k-points, the list's energies can be several meV off.", "The polarisation is averaged over about 0.1 eV, and is negative since it favours the minority spin.", "The magnetic order is undecided, since the lowest states are too close to rank with confidence. One of them has a net moment of 12.6 μB per formula unit, and the values are for another. Spins are opposed in all of the Fe1–Fe3 pairs at 2.86 Å and in all of the Fe1–Fe2 pairs at 3.25 Å.", "This is the lowest state found from 14 collinear starts. The list's distances and energies, per Fe, are from rougher runs with fewer k-points, on the structure relaxed from parallel spins. With the two compared states relaxed and with the full k-points, this state lies 1.4 meV per Fe below parallel spins. The list leaves out further states, from +50 up."]}}